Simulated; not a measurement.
{"what": "the Cl 2p, Zn 2p, Ga 2p and O 1s XPS lines at a defect", "defect": "a vacancy of O", "passivant": "Cl", "place": "2.2 Å into the amorphous InGaZnO₄ from interface 1, amorphous InGaZnO₄ under amorphous SiO₂", "stack": "amorphous SiO₂ on amorphous InGaZnO₄", "series": ["XPS lines: Cl at the O vacancy of amorphous InGaZnO₄ in a stack of amorphous SiO₂ on amorphous InGaZnO₄, by its depth at interface 1, amorphous InGaZnO₄ under amorphous SiO₂"], "model": "The clean cell has 245 atoms and is 11.0 × 11.0 Å in the plane. It repeats 14 Å of amorphous InGaZnO₄ and 12 Å of amorphous SiO₂, with no vacuum. The periodic stack has 14 Å of amorphous InGaZnO₄ and 12 Å of amorphous SiO₂, with two abrupt interfaces and no hydrogen. Both glasses were melted and quenched together, with walls to keep their cations from mixing, on the learned potential NEP89, and then annealed on the learned potential PET-MAD, while a restraint kept the layers from polarising along the normal. This one was chosen from 8 that r²SCAN relaxed, by their energies, gaps, built-in fields and odd coordinations. r²SCAN aged it by keeping whichever of 644 local disturbances lowered it, and relaxed its atoms and its period at a fixed area. The disorder of so small a cell leaves a built-in field of about 0.6 V/nm in the amorphous SiO₂, in r²SCAN. It is one model of many possible local structures.", "method": "XPS binding energies by ΔSCF in VASP 6.6.1, with plane waves to 420 eV and PAW potentials, in the screened hybrid HSE06, the meta-GGA r²SCAN and the GGA PBEsol, each self-consistent. A binding energy is the total energy with one core electron taken from one atom, less the ground state's, with the atoms held. The valence electrons relax about the hole. The hole is spherical and has no spin, and the other core electrons are frozen, so there are no multiplets, spin–orbit splittings, satellites or widths. The structures were relaxed beforehand in our DFT code's HSE06. The runs have the one k-point (¼, ¼, ¼). The electron leaves the cell, and the hole's periodic images are removed by this study's own solution of Komsa and Pasquarello's model, with the layers' calculated optical permittivities. That leaves a lone hole at its nearest interface, with the thick layer on each side going on for ever, and with any layer of under 8.5 Å between them as it is. No layer has free carriers. The defect has the lowest form that a search found near its site, from starts that were built by rule or proposed by learned potentials. It's named as it was built, and its bonds show what it became. Only a few of the added and near atoms have a hole. Most near ones were picked for a bond to an added atom or for the largest change of their potential in our DFT code, so they aren't typical. Each charge has the spin that a search for lower electronic states found in our DFT code, and keeps it with the hole. Of the charges that stayed at the defect, those given are up to three that HSE06 has lowest as the Fermi level crosses the upper half of the gap of amorphous InGaZnO₄, with the one at its top, and the neutral one of a bare O vacancy. None under −4 was tried, and those over +4 only for some impurities and added protons. The defect's own images are removed by that model too, with static permittivities, and its cell is lined up with the clean stack at the far atoms. The PAW files are Cl_GW, Ga_d, In_d, O, Si_GW and Zn. VASP's warning from BRMIX comes once, as a charged cell's run starts from neutral atoms' densities, and is harmless there. Where mixing didn't settle, a run went on by direct minimisation, and any error from FEXCP is that first try's.", "known_errors": "Against measurements, this study's HSE06 values (r²SCAN's at metals) were off on average by 0.32 eV (28.4%) in 55 shifts of atoms at interfaces or defects (with the right sign in 50 of the 51 of 0.3 eV or more), 0.33 eV (12.1%) in 16 shifts between layers (with the right sign in 16 of the 16 of 0.3 eV or more) and 0.42 eV (42% of a typical shift of 1 eV) in 38 lines counted from another element's or from a metal's Fermi level. Our marks are 25% with nine right signs in ten for each of the first two groups, and 0.5 eV for the third. By those, the first misses. Without GeO₂'s values, whose miss led us to change Ge's PAW file, the first group was 0.29 eV (26.6%) off, and the first misses. 49 more measured values have no calculated one. A measured peak's assignment to a bonding is itself often inferred, and some were measured on another shell, as Ga's and Ge's 3d. Of the shifts in the first two groups, Ga's 6 were 0.39 eV (55%) off, too small; O's 12 were 0.50 eV (32.1%) off. As a test of the frozen core, HSE06's shifts between gas molecules were set against all-electron ΔSCF in PySCF: Cl 2p was, on average over 2 shifts, 0.04 eV (4%) too large; Zn 2p was, on average over 2 shifts, 0.07 eV (5%) too small; Ga 2p was, on average over 2 shifts, 0.08 eV (5%) too large; O 1s was, on average over 15 shifts, 0.02 eV (1%) off. In r²SCAN, a cell of twice the area moved six shifts in three clean stacks by up to 0.04 eV (4% of a shift of 1 eV), and a 4 × 4 mesh of k-points by up to 0.01. A shift between two layers includes this model's interface dipole. Its error can only be judged from the band offsets, which have the functional's own error too. In our DFT code's HSE06 its barrier for holes from amorphous InGaZnO₄ into amorphous SiO₂, as a mean over its interfaces, is 0.81 eV (51%) under one laboratory's measurement. Over this study's defects the size checks average 0.02, 0.03 and 0.07 eV at charges 0, ±1 and ±2 (about 9, 3 and 6% of the initial-state changes), though far-reaching forms have none. At ±3 and ±4, where few have one, the correction for the defect's images averages 0.4 eV (25%). No higher charge has one, so those are the least sure. ", "notes": ["With the defect in charge +1, 4 bonds beyond the defect's own atoms have formed or broken, so the changes include a rearrangement of the stack."], "conventions": "A shift is positive where the binding energy is higher, and counts from a layer's mean line in the clean stack: Zn 2p, Ga 2p and O 1s from that of the amorphous InGaZnO₄. A mean line is that of the layer's regular inner atoms, with their mean initial state and the mean screening of up to three of them. A shift's initial-state part is that of the core's Kohn–Sham level in the ground state, and its final-state part is the rest, which comes from how the hole is screened. Each binding energy is calculated as a difference from the same line in a gas, and put on an absolute scale by the measured Cl 2p₃/₂ at 207.22 eV in HCl (as given in Jolly, Lawrence Berkeley Laboratory report LBL-2565, 1974, on an old scale that is probably about 0.2 eV low), Zn 2p₃/₂ at 1029.1 eV in Zn (as given in J. Chem. Phys., 68, 696, 1978) and O 1s at 539.9 eV in H₂O (as given in Huang, J. Chem. Theory Comput., 20, 7990, 2024). A shift uses no measured value. The valence edge of amorphous InGaZnO₄ is its bulk's, at the layer's middle in the clean stack, in each functional's own bands, and a crystal's includes spin–orbit coupling. Its distance from this cell's last filled level is our DFT code's, with r²SCAN's for PBEsol. A measurement from the Fermi level is higher by that level's height over the edge. An IAO charge is an atom's charge in our DFT code's intrinsic atomic orbitals, in HSE06, without the hole. Atoms keep their numbers in the clean stack. A depth counts from the plane that divides two layers, which an interface's own atoms can lie on either side of. Interface 1 is amorphous InGaZnO₄ under amorphous SiO₂. Interface 2 is amorphous InGaZnO₄ over amorphous SiO₂. Added atoms follow the last. A change is an atom's binding energy with the defect, less its own in the clean stack. Places in Å count from the defect's centre, with z across the layers. In the model of the images the defect is three Gaussian charges of either sign, at that centre and 4 Å above and below it, which add up to its own and are fitted to the far atoms' levels.", "mean_lines_of_the_clean_stack": [{"line": "Ga 2p", "layer": "amorphous InGaZnO₄", "inner_atoms": 13, "of_which_a_hole_counts_in_the_mean": 3, "shift_eV": "the zero", "Ga 2p binding energy from the valence edge of amorphous InGaZnO₄, less that of gaseous GaCl₃ from the vacuum, eV": {"HSE06": -11.17, "r²SCAN": -10.38, "PBEsol": -10.08}, "standard_deviation_of_their_initial_state_shifts_in_PBEsol_eV": 0.16, "slope_of_the_layer's_initial_state_shifts_along_z_in_PBEsol_eV_per_nm": -0.1, "part of the line that is screening by the other layers, in the continuum model, eV": 0.05}, {"line": "Zn 2p", "layer": "amorphous InGaZnO₄", "inner_atoms": 12, "of_which_a_hole_counts_in_the_mean": 3, "shift_eV": "the zero", "Zn 2p₃/₂ binding energy from the valence edge of amorphous InGaZnO₄, eV": {"HSE06": 1019.2, "r²SCAN": 1019.91, "PBEsol": 1020.07}, "standard_deviation_of_their_initial_state_shifts_in_PBEsol_eV": 0.22, "slope_of_the_layer's_initial_state_shifts_along_z_in_PBEsol_eV_per_nm": -0.1, "part of the line that is screening by the other layers, in the continuum model, eV": 0.05}, {"line": "O 1s", "layer": "amorphous InGaZnO₄", "inner_atoms": 48, "of_which_a_hole_counts_in_the_mean": 3, "shift_eV": "the zero", "O 1s binding energy from the valence edge of amorphous InGaZnO₄, eV": {"HSE06": 527.8, "r²SCAN": 528.65, "PBEsol": 529.04}, "standard_deviation_of_their_initial_state_shifts_in_PBEsol_eV": 0.29, "slope_of_the_layer's_initial_state_shifts_along_z_in_PBEsol_eV_per_nm": -0.1, "part of the line that is screening by the other layers, in the continuum model, eV": 0.04}, {"line": "O 1s", "layer": "amorphous SiO₂", "inner_atoms": 37, "of_which_a_hole_counts_in_the_mean": 3, "shift_eV": {"HSE06": 1.6, "r²SCAN": 1.64, "PBEsol": 1.53}, "O 1s binding energy from the valence edge of amorphous InGaZnO₄, eV": {"HSE06": 529.41, "r²SCAN": 530.29, "PBEsol": 530.57}, "standard_deviation_of_their_initial_state_shifts_in_PBEsol_eV": 0.22, "slope_of_the_layer's_initial_state_shifts_along_z_in_PBEsol_eV_per_nm": 0.53, "part of the line that is screening by the other layers, in the continuum model, eV": -0.09}], "the_same_atoms_in_the_clean_stack": [{"atom": "Zn56", "place": "0.3 Å into the amorphous InGaZnO₄ from interface 1", "bonds_angstrom": {"O63": 1.959, "O67": 1.978, "O130": 2.014, "O194": 2.043, "O105": 2.279}, "iao_charge": 1.55, "Zn 2p shift, eV": {"HSE06": -0.03, "r²SCAN": -0.02, "PBEsol": -0.01}, "parts_of_PBEsol's_shift_eV": {"initial_state": -0.29, "final_state": 0.28}}, {"atom": "Ga14", "place": "2.6 Å into the amorphous InGaZnO₄ from interface 1", "bonds_angstrom": {"O130": 1.831, "O61": 1.84, "O123": 1.844, "O72": 1.894}, "iao_charge": 1.07, "Ga 2p shift, eV": {"HSE06": -0.22, "r²SCAN": -0.21, "PBEsol": -0.18}, "parts_of_PBEsol's_shift_eV": {"initial_state": -0.21, "final_state": 0.03}}, {"atom": "O61", "place": "3.4 Å into the amorphous InGaZnO₄ from interface 1", "bonds_angstrom": {"Ga14": 1.84, "Ga11": 1.853, "Zn54": 2.178}, "bond_angles_degrees": [99, 125, 133], "iao_charge": -0.92, "O 1s shift, eV": {"HSE06": 0.14, "r²SCAN": 0.14, "PBEsol": 0.13}, "parts_of_PBEsol's_shift_eV": {"initial_state": -0.06, "final_state": 0.19}}], "with_the_defect": [{"charge": "+1", "net_spin_moment_mu_B": 0, "Fermi levels at which our DFT code's HSE06 has it lowest of the charges that stayed at the defect, in eV over the valence edge of amorphous InGaZnO₄ where that layer comes nearest, in a gap of 2.62 eV": [0.0, 2.62], "place": "2.5 Å into the amorphous InGaZnO₄ from interface 1", "new_bonds_angstrom": {"Ga14–O203": 1.97, "In36–Cl246": 2.75, "In37–Cl246": 2.72, "Zn49–O61": 2.27, "Zn52–O179": 2.3, "Zn56–Cl246": 2.43}, "broken_bonds_angstrom": {"Ga5–O203": 2.49}, "atoms_with_a_hole": [{"atom": "Cl246", "which": "added", "place": "2.5 Å into the amorphous InGaZnO₄ from interface 1", "bonds_angstrom": {"Zn56": 2.426, "In37": 2.716, "In36": 2.748}, "bond_angles_degrees": [77, 81, 113], "iao_charge": -0.3, "Cl 2p₃/₂ binding energy from the valence edge of amorphous InGaZnO₄, eV": {"HSE06": 196.89, "r²SCAN": 197.69, "PBEsol": 197.9}}, {"atom": "Zn56", "which": "bonded to the added Cl", "place": "0.2 Å into the amorphous InGaZnO₄ from interface 1", "bonds_angstrom": {"O63": 1.942, "O67": 1.978, "O194": 2.019, "O105": 2.22, "Cl246": 2.426}, "iao_charge": 1.53, "Zn 2p shift, eV": {"HSE06": 0.77, "r²SCAN": 0.77, "PBEsol": 0.71}, "parts_of_PBEsol's_shift_eV": {"initial_state": 0.47, "final_state": 0.24}, "change_eV": {"HSE06": 0.79, "r²SCAN": 0.78, "PBEsol": 0.72}, "parts_of_PBEsol's_change_eV": {"initial_state": 0.76, "final_state": -0.04}}, {"atom": "Ga14", "which": "2.7 Å from the defect's centre", "place": "3.0 Å into the amorphous InGaZnO₄ from interface 1", "bonds_angstrom": {"O61": 1.807, "O123": 1.81, "O72": 1.858, "O203": 1.969}, "iao_charge": 1.03, "Ga 2p shift, eV": {"HSE06": 0.4, "r²SCAN": 0.39, "PBEsol": 0.37}, "parts_of_PBEsol's_shift_eV": {"initial_state": 0.4, "final_state": -0.03}, "change_eV": {"HSE06": 0.62, "r²SCAN": 0.61, "PBEsol": 0.55}, "parts_of_PBEsol's_change_eV": {"initial_state": 0.61, "final_state": -0.06}}, {"atom": "O61", "which": "3.3 Å from the defect's centre", "place": "3.5 Å into the amorphous InGaZnO₄ from interface 1", "bonds_angstrom": {"Ga14": 1.807, "Ga11": 1.851, "Zn54": 2.182, "Zn49": 2.266}, "iao_charge": -0.92, "O 1s shift, eV": {"HSE06": 0.71, "r²SCAN": 0.69, "PBEsol": 0.67}, "parts_of_PBEsol's_shift_eV": {"initial_state": 0.46, "final_state": 0.21}, "change_eV": {"HSE06": 0.56, "r²SCAN": 0.54, "PBEsol": 0.54}, "parts_of_PBEsol's_change_eV": {"initial_state": 0.51, "final_state": 0.03}}], "near_atoms_angstrom": {"Cl246": [0.0, 0.0, 0.0], "Zn56": [-0.37, 0.68, 2.3], "Ga14": [-1.45, -2.22, -0.47], "In37": [-0.61, 2.61, -0.41], "In36": [2.47, -0.36, 1.16], "O72": [0.01, -2.41, -1.6], "O63": [1.52, 1.13, 2.35], "O67": [-1.28, 2.27, 1.55], "O243": [1.33, -1.7, 2.33], "O61": [-2.86, -1.22, -1.01], "O123": [-1.31, -2.78, 1.24], "O214": [0.32, 0.94, -3.16], "O128": [-2.06, 1.97, -1.74], "O85": [2.58, -2.25, 0.01], "O70": [1.39, 3.19, -0.46], "Ga19": [1.87, -2.49, -1.68], "O209": [3.5, 0.84, -0.2]}, "PBEsol's initial-state changes of the near atoms' lines, with no hole, eV": {"Zn56 2p": 0.76, "Ga14 2p": 0.61, "In37 3d": 0.26, "In36 3d": 0.48, "O72 1s": 0.24, "O63 1s": 0.53, "O67 1s": 0.34, "O243 1s": 0.46, "O61 1s": 0.51, "O123 1s": 0.54, "O214 1s": 0.11, "O128 1s": 0.17, "O85 1s": 0.32, "O70 1s": 0.17, "Ga19 2p": 0.26, "O209 1s": 0.19}}], "agreement_of_the_functionals_on_the_changes": {"margin": 0.1, "all methods": {"on_each_atom's_sign": {"agree": 3, "disagree": 0}, "on_each_pair's_order": {"agree": 2, "disagree": 0, "too_close_to_tell": 1}}, "r²SCAN against HSE06": {"on_each_atom's_sign": {"agree": 3, "disagree": 0}, "on_each_pair's_order": {"agree": 2, "disagree": 0, "too_close_to_tell": 1}, "mean_difference": -0.0133, "mean_absolute_difference_as_percent_of_the_mean_size": 2.0, "mean_absolute_difference_in_changes_between_atoms_as_percent_of_their_mean_size": 4.3}, "PBEsol against HSE06": {"on_each_atom's_sign": {"agree": 3, "disagree": 0}, "on_each_pair's_order": {"agree": 2, "disagree": 0, "too_close_to_tell": 1}, "mean_difference": -0.0533, "mean_absolute_difference_as_percent_of_the_mean_size": 8.1, "mean_absolute_difference_in_changes_between_atoms_as_percent_of_their_mean_size": 21.7}}, "median minutes for one hole on 32 CPUs, with each functional starting from the last one's orbitals": {"PBEsol": 7.8, "r²SCAN": 6.7, "HSE06": 68.8}, "run_times": ["single points of the ground state in VASP, in PBEsol, then r²SCAN, then HSE06, 2 runs (245 atoms): 4,713 to 8,562 s each on 32 vCPUs (AMD EPYC, Intel Xeon).", "single points with a core hole in VASP, in PBEsol, then r²SCAN, then HSE06, 19 runs (245 atoms): 2,854 to 8,975 s each on 32 vCPUs (AMD EPYC, Intel Xeon)."]}